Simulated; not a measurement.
{"formula": "Mg2CrTaN4", "space_group": "P2/m", "property": "vacancy", "of": {"defect": "N vacancy", "site": ["N", "2m", 0.2465, 0, 0.7339], "charge": 0}, "method": {"name": "r²SCAN supercell, relaxed in a fixed cell", "program": "dft", "known_error": "In 25 pure metals the vacancy's energy was 0.3 eV from the measured one on average and up to 1.1 eV off, and five vacancies other than O's in compounds with a gap were 0.2 to 1.1 eV too low; no alloy or metallic compound was checked, and of magnetic compounds only two oxides, whose O vacancies were 0.3 and 0.9 eV too high."}, "notes": ["It is in an antiferromagnetic supercell of 96 atoms that repeats every 10.2 Å.", "In the compound the chemical potential of N is at most its element's, and wherever it is lower, the vacancy costs less by as much.", "This functional tends to spread electrons that may really be localised, with a distortion and a deep level, and no starting structure was made to localise a single one.", "Only the neutral defect was calculated, though in a crystal with a gap a charged one may cost less.", "An element's sites are numbered in the order in which the structure lists them.", "The values leave out spin–orbit coupling.", "The remaining notes are on the crystal's structure and ground state.", "r²SCAN can choose the wrong magnetic order, or give one to a crystal that really has none."], "caution": "The crystal's structure or ground state is in some doubt; see the notes after the results.", "structure": {"cell": {"a": 5.195, "b": 3.048, "c": 5.323, "beta": 108.79}, "sites": [["Mg", "1a", 0, 0, 0], ["Mg", "1e", 0.5, 0.5, 0], ["Cr", "1f", 0, 0.5, 0.5], ["Ta", "1g", 0.5, 0, 0.5], ["N", "2m", 0.2465, 0, 0.7339], ["N", "2n", 0.2581, 0.5, 0.2669]], "relaxed_in": "r²SCAN", "starting_structure": "a calculated one from the Alexandria database"}, "values": {"formation_energy_with_its_atom_put_in_its_element_eV": 2.73, "the_same_with_no_atom_moved_eV": 3.28, "element_as": "N₂ molecules", "change_of_net_moment_muB": null}, "ground_state": {"method": "r²SCAN", "program": "dft", "energy_above_hull_meV_per_atom": 0, "magnetic_order": "antiferromagnetic"}, "notes_on_the_results": {"notes": ["Of the sites that DFT relaxed, the cheapest is N1.", "Relaxing moves the nearest atoms: 1 Ta by 0.18 Å outwards; 2 Cr by 0.02 Å outwards; 3 Mg by 0.08 Å outwards.", "It has no net moment in this cell, where both spins share an odd number of electrons equally, though a lone vacancy would have at least one unpaired. The crystal's gap in r²SCAN is 0.70 eV, and the vacancy leaves 1.0 electrons in the conduction band or near it. Electrons or holes crowd the band of so small a cell, and an estimate of that, 0.19 eV, has been taken off the energy. Even so, the vacancy's energy can lie 0.5 eV from a lone one's.", "A learned potential (PET-OMat) gave DFT its first guesses, and found no other low minimum by pushing the atoms around this vacancy. Also relaxed: N2, 0.63 eV higher (its largest move is Ta's 0.11 Å and its highest filled level lies about 0.8 eV above the valence band).", "The remaining notes are on the crystal's structure and ground state.", "Without a U, the gap in r²SCAN of a compound with moments on an open d shell can be several times too narrow."]}, "run_times": {"this_property": ["The learned potential PET-OMat, relaxations of a supercell with a vacancy (95 atoms, 2 defect positions): 45 s on 16 vCPUs (AMD EPYC).", "r²SCAN relaxation in a fixed cell, 3 runs (12 k-points, spin-polarised, 5 steps): from 96 s (95 atoms) to 3.1 min (96 atoms) on 16 vCPUs (Intel Xeon), summing to 6.7 min.", "r²SCAN single point, 6 runs (spin-polarised): from 51 s (16 atoms, 270 k-points) to 7.2 min (95 atoms, 45 k-points) on 16 vCPUs (Intel Xeon), summing to 16 min.", "r²SCAN single point (16 atoms, 72 k-points, spin-polarised): 33 s on 4 vCPUs (Intel Xeon).", "Together these used 6.4 vCPU-hours.", "Its runs, timed or not, include those on the perfect crystal, but not any shared ones behind its element's energy."]}}